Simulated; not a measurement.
{"formula": "MgBeS2", "space_group": "I-42d", "property": "electronic permittivity and Born charges", "method": {"name": "HSE06 perturbation theory, with the ions held, on the structure from r²SCAN", "program": "dft", "known_error": "In our tests of HSE06 on 19 crystals without moments, the electronic permittivity was typically 2% from the measured one, and at worst 35% too low."}, "notes": ["The indices and the reflectance, at normal incidence, hold well below the gap and above the vibrations, and the polarisability is by Clausius and Mossotti's relation. A single permittivity is a mean over directions, and the single index and the reflectance follow from the mean electronic permittivity. The principal indices are listed lowest first, and the birefringence is their spread.", "Tensors have x along a and y in the plane of a and b, and a Born tensor is that of the atom at its site's listed position, with a row for each direction of the field.", "The structure's stability wasn't tested in HSE06.", "The remaining notes are on the crystal's structure and ground state.", "The gap in r²SCAN is typically 20 to 30% too narrow, by our tests."], "values": {"electronic_permittivity": 4.34, "refractive_index": 2.08, "principal_refractive_indices": [2.08, 2.083, 2.083], "birefringence": 0.003, "reflectance_below_the_gap": 0.123, "electronic_polarisability_Å3_per_formula_unit": 9.12, "electronic_permittivity_tensor": [[4.34, 0, 0], [0, 4.34, 0], [0, 0, 4.33]], "born_charges_e": [{"site": "Mg", "mean": 1.97, "tensor": [[2.03, 0.04, 0], [-0.04, 2.03, 0], [0, 0, 1.83]]}, {"site": "Be", "mean": 1.75, "tensor": [[1.69, -0.05, 0], [0.05, 1.69, 0], [0, 0, 1.86]]}, {"site": "S", "mean": -1.86, "tensor": [[-1.8, 0, 0], [0, -1.92, 0.3], [0, 0.27, -1.85]]}]}, "structure": {"cell": {"a": 5.361, "c": 10.105}, "sites": [["Mg", "4a", 0, 0, 0], ["Be", "4b", 0, 0, 0.5], ["S", "8d", 0.2986, 0.25, 0.125]], "relaxed_in": "r²SCAN", "starting_structure": "a calculated one from the Alexandria database"}, "ground_state": {"method": "r²SCAN", "program": "dft", "energy_above_hull_meV_per_atom": 63, "magnetic_order": "none"}, "notes_on_the_results": {"notes": ["The field's first k-mesh was too coarse, so HSE06's response is from a finer one."]}, "run_times": {"this_property": ["HSE06 single point (8 atoms, 16 k-points): 6 s on 16 vCPUs (AMD EPYC).", "HSE06 DFPT permittivity and Born charges with their ground state (8 atoms, 16 k-points): 1.7 min on 16 vCPUs (AMD EPYC).", "HSE06 DFPT permittivity and Born charges with their ground state (8 atoms, 75 k-points, 144-point k-mesh for the field's response in a reduced basis, 768-point k-mesh for the sum of the electric susceptibility, 3×3×3 k-mesh for the exact exchange in that response): 16 min on 32 vCPUs (AMD EPYC).", "Together these used 9.1 vCPU-hours."]}}